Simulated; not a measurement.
{"formula": "ZnBe2S3", "space_group": "Fdd2", "property": "core-level binding energy in X-ray photoemission", "of": {"line": "S 2p3/2"}, "method": {"name": "HSE06 without the valence electrons' spin–orbit coupling, with a core electron taken out of one atom in a supercell of 72 atoms, and the valence electrons relaxed (ΔSCF)", "program": "dft", "known_error": "In our tests without moments, this calculation in HSE06 missed 25 measured lines of B to Ti by 0.45 eV on average, mostly on the low side."}, "notes": ["The hole leaves the supercell charged. The DFT code adds 0.38 eV for its periodic images, with the electrons' permittivity of 5.1 to 5.2 that it gives in r²SCAN.", "Counted from the valence band's top, an energy tells as much of that top as of the atom's charge, and a spectrum that is counted from the Fermi level would lie higher.", "The sites of S are numbered as the structure lists them, and a value without a site is the mean over its atoms.", "The energies are the calculation's own, with no measured line to set their scale. In the supercell, the DFT code's search for a lower state of the electrons was off. Satellites, vibrations and surfaces are left out.", "The remaining notes are on the crystal's structure and ground state.", "The gap in r²SCAN is typically 20 to 30% too narrow, by our tests."], "values": {"binding_energy_from_the_valence_band_top_eV": 160.38, "binding_energy_from_the_valence_band_top_by_site_eV": {"S1": 160.43, "S2": 160.29, "S3": 160.44}, "counted_from": "the valence band's top"}, "structure": {"cell": {"a": 7.148, "b": 21.424, "c": 10.031}, "sites": [["Zn", "16b", 0.0017, 0.1696, 0], ["Be", "8a", 0, 0, 0.0005], ["Be", "8a", 0, 0, 0.4999], ["Be", "16b", 0.0009, 0.1656, 0.4991], ["S", "16b", 0.0018, 0.2576, 0.1332], ["S", "16b", 0.0161, 0.4212, 0.6233], ["S", "16b", 0.0162, 0.0825, 0.6174]], "relaxed_in": "r²SCAN", "starting_structure": "a calculated one from the Alexandria database"}, "ground_state": {"method": "r²SCAN", "program": "dft", "energy_above_hull_meV_per_atom": 19, "magnetic_order": "none"}, "notes_on_the_results": {"notes": ["The same calculation in plain r²SCAN gives a mean of 162.82 eV. Part of that difference is the core's own, and alike in all of the element's crystals."]}, "run_times": {"this_property": ["HSE06 single point (24 atoms, 12 k-points): 20 s on 16 vCPUs (AMD EPYC).", "r²SCAN DFPT permittivity and Born charges with their ground state (24 atoms, 32 k-points, further k-points of its own for the field's response): 39 s on 16 vCPUs (AMD EPYC).", "pydefect, image-charge correction: 2 s on 4 vCPUs (AMD EPYC).", "HSE06 ΔSCF core-level binding energy from a ground state and a spin-polarised core-hole run, 3 runs (72 atoms, 4 k-points): 10 to 18 min each on 32 vCPUs (AMD EPYC), summing to 45 min.", "r²SCAN single point (24 atoms, 12 k-points): 11 s on 4 vCPUs (AMD EPYC).", "r²SCAN ΔSCF core-level binding energy from a ground state and a spin-polarised core-hole run, 3 runs (72 atoms, 4 k-points): 63 s each on 16 vCPUs (AMD EPYC), summing to 3.1 min.", "Together these used 25 vCPU-hours."]}}